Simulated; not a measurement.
{"material": "amorphous Si₆₆Al₃₄ oxynitride with 35% N", "nominal_atomic_percent": {"Al": 13.29, "N": 21.31, "O": 39.58, "Si": 25.81}, "how_its_cells_were_made": "The learned potential PET-MAD-S 1.6 cooled 6 melts of about 100 atoms (starting temperature 4000 to 4300 K) at 88 to 95 K/ps, with its pressure corrected to DFT's, to 45% of their starting temperature, and then to 300 K in a few ps. VASP, in r²SCAN+rVV10 without spin, then relaxed each glass's atoms and volume at 0 K. Springs kept the hot anions from pairing. So fast a quench leaves more disorder than a real glass has, and the composition may really crystallise or unmix.", "cell": "Number 1 of 6. One cell's values scatter about the glass's.", "atoms_in_the_cell": {"Al": 13, "N": 21, "O": 40, "Si": 26}, "structure": {"method": "A learned potential's quench, last relaxed in r²SCAN+rVV10 by our DFT code.", "cubic_cell_side_angstrom": 10.644, "positions_angstrom": {"Al": [[10.58, 5.67, 1.83], [1.9, 1.64, 8.69], [3.73, 9.07, 3.46], [3.54, 4.03, 5.5], [6.19, 4.66, 4.6], [10.06, 6.23, 8.23], [10.32, 0.64, 3.85], [0.58, 5.45, 5.47], [1.84, 6.57, 10.14], [9.0, 2.91, 4.92], [1.09, 9.58, 6.02], [5.64, 7.35, 4.45], [8.5, 3.54, 0.93]], "N": [[3.04, 5.3, 9.41], [8.84, 5.07, 1.98], [10.53, 7.57, 2.13], [4.79, 4.07, 6.84], [8.28, 3.68, 9.72], [8.94, 1.89, 7.75], [6.15, 7.43, 0.06], [4.38, 4.65, 4.07], [6.37, 9.84, 0.68], [2.51, 2.76, 10.57], [5.12, 3.48, 9.49], [1.98, 4.69, 6.54], [0.74, 5.29, 0.23], [5.54, 8.68, 5.9], [7.92, 7.92, 2.23], [0.89, 1.82, 7.15], [2.51, 2.57, 5.06], [6.63, 8.52, 8.49], [7.72, 1.72, 1.2], [3.92, 6.68, 7.23], [6.46, 5.61, 8.61]], "O": [[2.61, 8.96, 6.5], [7.53, 3.69, 5.02], [10.2, 6.61, 6.45], [9.61, 9.96, 3.06], [0.04, 8.5, 4.88], [5.74, 2.97, 2.79], [10.43, 10.05, 7.07], [1.23, 6.42, 4.21], [9.53, 2.37, 3.3], [3.83, 7.63, 4.61], [2.08, 8.76, 3.06], [4.94, 1.67, 0.71], [3.27, 2.38, 2.51], [3.45, 2.01, 8.0], [8.16, 8.26, 6.15], [6.61, 4.01, 0.75], [8.98, 6.54, 4.28], [4.03, 4.51, 1.24], [7.54, 0.47, 9.46], [0.84, 4.35, 2.81], [5.3, 8.37, 2.78], [1.09, 1.52, 2.91], [8.79, 6.92, 9.2], [10.45, 2.89, 1.01], [10.57, 3.75, 5.36], [1.21, 6.63, 8.39], [9.87, 4.57, 7.78], [4.25, 9.49, 9.59], [9.05, 9.83, 0.62], [6.15, 1.92, 7.69], [7.4, 10.55, 6.88], [1.84, 0.01, 9.27], [3.63, 0.15, 3.82], [2.18, 8.23, 10.55], [2.91, 0.07, 0.93], [1.22, 0.19, 4.79], [9.5, 1.21, 5.36], [6.1, 6.06, 5.81], [0.32, 2.9, 9.31], [6.59, 6.07, 3.45]], "Si": [[3.75, 4.09, 10.31], [5.75, 8.99, 9.91], [5.36, 5.64, 7.24], [6.66, 4.23, 9.69], [0.89, 7.81, 3.47], [7.75, 0.2, 0.41], [9.35, 8.84, 1.93], [0.94, 3.64, 10.64], [8.12, 6.31, 2.85], [4.27, 3.75, 2.69], [9.46, 3.28, 8.61], [2.73, 9.71, 10.22], [6.43, 8.34, 1.52], [7.46, 1.07, 7.99], [1.31, 3.05, 6.14], [6.87, 9.02, 6.87], [9.38, 7.58, 5.43], [4.83, 2.8, 7.96], [7.16, 7.06, 9.28], [2.58, 5.75, 7.83], [2.42, 1.2, 4.06], [6.23, 2.44, 1.34], [3.94, 8.09, 6.22], [0.24, 2.91, 2.6], [3.35, 1.62, 1.02], [10.1, 0.97, 6.91]]}}, "density": {"method": "The volume that VASP's r²SCAN+rVV10 gave after the learned potential's quench.", "known_error": "It was 4% from the measured density (root mean square) in 45 oxide glasses and dense films.", "g_per_cm3": 2.77}, "thermal_conductivity": {"method": "Calculated by the harmonic theory of Allen and Feldman, in r²SCAN+rVV10 without spin, by our plane-wave PAW DFT code. That relaxed the cell's atoms again at its volume, to 0.003 eV/Å, and found its force constants by perturbation theory, at 500 eV and Γ. They were interpolated to 4×4×4 wavevectors, with the long-ranged forces of the Born charges. A mode's diffusivity sums its couplings to the others by the heat flux, and we gave that sum's delta function a Gaussian's standard deviation of 1.6 meV, which is four spacings of the lower half of the modes. The modes have Bose–Einstein statistics, and the structure is frozen at every temperature. Anharmonicity, the long free paths of sound waves, any electrons' heat and a film's interfaces are left out.", "known_error": "It usually reads low, and it failed its check on films. For about 55 bulk oxide glasses at room temperature, it gave a median 0.8 of the measured value, and 0.65 to 1.1 for eight in ten. About a quarter of those were measured as diffusivities, which we multiplied by our own heat capacities. For 19 oxide and nitride films the median was 0.8 too, but that range was 0.5 to 1.6, and it predicted the changes between one laboratory's films no better than assuming none. In–Zn and In–Ga–Zn oxides read 0.45 to 0.75, and no oxide of Hf or Zr could be checked. Other temperatures are nearly unchecked, and the cold values can be much lower still, as Si₃N₄'s was at 100 K.", "at_300_k_w_per_m_k": 1.11, "along_x_y_and_z_at_300_k_w_per_m_k": [1.2, 1.09, 1.05], "by_temperature_w_per_m_k": {"100 K": 0.451, "150 K": 0.692, "200 K": 0.873, "250 K": 1.01, "300 K": 1.11, "400 K": 1.25, "500 K": 1.34, "600 K": 1.39}}, "dielectric_response": {"method": "Perturbation theory in r²SCAN+rVV10 by our DFT code, on a shifted 2×2×2 mesh, with the ions' part from the harmonic modes at Γ. One soft mode can dominate that part in a cell.", "known_error": "These weren't themselves checked against measurements. In 356 oxide cells both constants were a median 2% above those of a method in VASP, whose static constant erred by about 25% against measured oxides. That one was 1.6 to 1.8 times too high for five of nine films with much La or Zr, and only 0.4 to 0.6 of the four highest measured constants, those of Nb₂O₅, SrTa₂O₆, LaLuO₃ and a bismuth borate.", "electronic_dielectric_constant": 2.95, "static_dielectric_constant": 6.79, "mean_born_charges_e": {"Al": 2.8, "N": -2.15, "O": -1.84, "Si": 3.17}}, "run_times": ["r²SCAN+rVV10 relaxation, perturbation theory with a field and Allen–Feldman sums in our DFT code (100 atoms): 410 s on 16 vCPUs (AMD EPYC)."]}